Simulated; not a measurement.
{"formula": "ScZrCSe", "space_group": "P-3m1", "property": "electric field gradients and quadrupole couplings", "method": {"name": "r²SCAN", "program": "dft", "known_error": "In our tests on 74 crystals, 83 quadrupole couplings of various elements lay typically 10% from the measured ones, and within 25% four times in five, though small ones can be far off."}, "notes": ["The gradients are for atoms at rest. Vzz is the tensor's principal value of largest size. A coupling is the size of eQVzz/h, for the isotope's tabulated quadrupole moment Q (Stone, IAEA, INDC(NDS)-0833, 2021). A site's number counts its element's sites in the structure's order."], "values": {"sites": {"Sc": {"Vzz_1e21_V_per_m2": 0.84, "asymmetry": 0.0, "Vzz_axis": "along c", "isotope": "45Sc", "quadrupole_coupling_size_MHz": 4.46, "highest_NQR_line_MHz": 0.955}, "Zr": {"Vzz_1e21_V_per_m2": 0.8, "asymmetry": 0.0, "isotope": "91Zr", "quadrupole_coupling_size_MHz": 3.41, "highest_NQR_line_MHz": 1.02}, "C1": {"Vzz_1e21_V_per_m2": 0.43, "asymmetry": 0.0}, "C2": {"Vzz_1e21_V_per_m2": 0.31, "asymmetry": 0.0}, "Se": {"Vzz_1e21_V_per_m2": 6.26, "asymmetry": 0.0}}}, "structure": {"cell": {"a": 3.491, "c": 12.466}, "sites": [["Sc", "2d", "1/3", "2/3", 0.0956], ["Zr", "2d", "1/3", "2/3", 0.4029], ["C", "1a", 0, 0, 0], ["C", "1b", 0, 0, 0.5], ["Se", "2d", "1/3", "2/3", 0.7501]], "relaxed_in": "r²SCAN", "starting_structure": "a calculated one from the Open Quantum Materials Database"}, "ground_state": {"method": "r²SCAN", "program": "dft", "energy_above_hull_meV_per_atom": 37, "magnetic_order": "none"}, "notes_on_the_results": {"notes": ["At Zr, C1, C2 and Se, a coarser mesh of k-points may change the gradient by up to a quarter, or by 0.04 × 10²¹ V/m² where it is small."]}, "run_times": {"this_property": ["r²SCAN single point with electric field gradients, 2 runs (8 atoms): 9 s (1,620 k-points) and 16 s (3,703 k-points) on 16 vCPUs (AMD EPYC)."]}}